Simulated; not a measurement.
{"formula": "YMg10Ag2", "space_group": "Fmmm", "property": "surface energy and work function", "of": {"face": "(0 1 1)", "terminations": ["YMg4, with Mg at 1.54 Å beneath it as cut", "Mg, with Mg at 0.58 Å and Mg2Ag2 at 0.96 Å beneath it as cut"]}, "method": {"name": "r²SCAN on a slab", "program": "dft", "known_error": "In our r²SCAN tests, work functions were 0.2 eV too low on average and up to 0.7 (37 faces of 16 crystals), and five elements' mean surface energies within 21% of measurement; compounds' are untested."}, "notes": ["The surface stress is rough: in our test on one face of a metal, it went from 0.8 to 1.9 N/m with the mesh and the thickness.", "The cut breaks 26.2 Mg–Mg (2.90 to 3.71 Å), 8.7 Y–Mg (3.46 to 3.81 Å), 7.0 Mg–Ag (2.84 to 2.93 Å) and 3.5 Y–Ag (3.82 Å) bonds per nm², for the two new faces together.", "The slab's two sides differ, so its energy and stress are their means, and any pair of numbers is in the order of the terminations.", "The slab is bare and stoichiometric. A learned potential (PET-OMat) chose its cut and starting positions, from which r²SCAN relaxed it, with its middle held. A reconstruction may have been missed, and no other thickness was tried."], "values": {"mean_surface_energy_J_per_m2": 0.86, "work_function_eV": [3.82, 3.72], "mean_tensile_surface_stress_averaged_over_directions_N_per_m": 0.6, "outer_atoms_move_out_from_slab_middle_A": [{"Mg": {"least": -0.07, "greatest": 0.18}, "Y": -0.33}, {"Mg": -0.18}]}, "structure": {"cell": {"a": 5.731, "b": 14.164, "c": 14.131}, "sites": [["Y", "4a", 0, 0, 0], ["Mg", "8d", 0.25, 0, 0.25], ["Mg", "16m", 0, 0.11, 0.3975], ["Mg", "16m", 0, 0.1793, 0.1667], ["Ag", "8e", 0.25, 0.25, 0]], "relaxed_in": "r²SCAN", "starting_structure": "a calculated one from the Alexandria database", "slab": {"atoms": 39, "thickness_A": 15.0, "surface_cell": {"a": 5.73, "b": 10.0, "gamma": 90.0}}}, "ground_state": {"method": "r²SCAN", "program": "dft", "energy_above_hull_meV_per_atom": 19, "magnetic_order": "none"}, "notes_on_the_results": {"notes": ["Another cut of this face gives 0.9 J/m², as the mean of its two sides."]}, "run_times": {"this_property": ["The learned potential PET-OMat, first guess at the structure, which DFT may not use (13 atoms): 5 s on 4 vCPUs (AMD EPYC).", "The learned potential PET-OMat, screening and relaxations of candidate slabs, 3 runs (at most 112 atoms): from 57 s (1 face) to 5.5 min (12 faces) on 16 vCPUs, summing to 7.7 min.", "r²SCAN relaxation in a fixed cell, 7 runs (cell with vacuum): from 30 s (26 atoms, 49 k-points, 3 steps) to 3.7 min (78 atoms, 16 k-points, 4 steps) on 16 vCPUs (Intel Xeon), summing to 9.2 min.", "r²SCAN single point, 12 runs: from 10 s (13 atoms, 10×10×10 k-mesh) to 2.1 min (39 atoms, 60 k-points, cell with vacuum) on 16 vCPUs, summing to 13 min.", "Together these used 7.9 vCPU-hours.", "These runs were for 7 cuts of its faces together."]}}